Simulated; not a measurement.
{"formula": "GaAlSb2", "space_group": "R3m", "property": "point defect", "of": {"defect": "interstitial Al"}, "method": {"name": "HSE06 supercell at one k-point, with the atoms held where r²SCAN+rVV10 left them after a search in PBEsol, and corrected for its size", "program": "VASP 6.6.1, with our DFT code for the band gap and the permittivities, and pydefect 0.10.1 for the correction", "known_error": "This sort of defect wasn't checked systematically, but donors' levels deeper than 0.1 eV were 0.3 eV from measured ones on average, and anion vacancies' 0.5 eV."}, "notes": ["Charges from +3 to +1 were calculated, in a supercell of 48 atoms whose images lie 11.5 Å apart. There, at one mean-value k-point, away from Γ, VASP relaxed eight defect structures with PBEsol, and then, with r²SCAN+rVV10, the best at each charge that the defect held. A relaxation stops, often at its first step in the second functional, once it is predicted to gain under 4 meV more in the first or 8 meV in the second, and that gain is counted. One that runs out of steps may have up to 50 meV left. The size correction (after Kumagai and Oba) uses a static permittivity of 13.6 to 13.8 by axis.", "Each charge's spin was chosen in PBEsol, at a k-point that splits degenerate levels, so a higher one may be the true one. Only its likeliest places were calculated, so a lower one may have been missed. Only the nearest neighbours are listed, so longer bonds may be left out.", "A shallow level's depth isn't the hybrid's own, since the model takes its mass and permittivity from the study in r²SCAN.", "The remaining notes are on the crystal's structure and ground state.", "Without spin–orbit coupling, a narrow gap in r²SCAN+rVV10 of a compound of Sb, Te, Hg or Tl can be too wide as well as too narrow.", "With spin–orbit coupling a gap in r²SCAN+rVV10 is usually too narrow, so it needn't be nearer the real one than the gap without."], "caution": "Some of these results are doubtful; see the notes after them.", "structure": {"cell": {"a": 4.338, "c": 21.234}, "sites": [["Ga", "3a", 0, 0, 0], ["Al", "3a", 0, 0, 0.4997], ["Sb", "3a", 0, 0, 0.1246], ["Sb", "3a", 0, 0, 0.6253]], "relaxed_in": "r²SCAN+rVV10", "starting_structure": "a calculated one from the Materials Project"}, "values": {"host_band_gap_eV": 1.05, "stable_charges": [1, 0], "further_charges_may_be_stable": true, "transition_levels": [{"charges": "+1/0", "above_valence_band_eV": 1.05, "below_conduction_band_eV": 0.0, "kind": "shallow donor"}]}, "ground_state": {"method": "r²SCAN+rVV10", "program": "our DFT code", "energy_above_hull_meV_per_atom": 3, "magnetic_order": "none"}, "notes_on_the_results": {"notes": ["VASP then ran HSE06 on three of the defect's structures and on the perfect cell, with the atoms held. Those are the states that were stable in r²SCAN or might become so, and the hybrid hasn't tested any other charge. The valence-band top is the perfect cell's highest level, moved by r²SCAN's step from its k-point to the true top, and the gap of 1.0 eV is HSE06's by our DFT code. These values leave out spin–orbit coupling, which narrows the ground state's gap by 0.21 eV.", "A charge of +2 isn't counted, since its last carriers may belong to the host, and stay near the defect only in so small a cell. But it may be a real state of the defect.", "As the Fermi level rises through the gap, the defect's charge seems to go from +2 to +1, then 0. (+2/+1) isn't settled, and came out 0.19 eV above the valence-band top and 0.86 eV below the conduction-band bottom. (+1/0) is shallow: no supercell had that charge, and a hydrogen-like model with a calculated band mass of 0.09 free-electron masses binds it by under 0.01 eV. No negative state was found to be stable in the gap.", "Counting from the valence-band top, the study from r²SCAN+rVV10's energies, in the same gap, has (+1/0) shallow, under 0.01 eV from the conduction-band bottom by a hydrogen-like model.", "At a charge of +2, with one unpaired electron and 36% of the atoms' spin on one Al, it has 4 Sb at 2.75 Å, 3 Al at 3.08 to 3.12 Å and 3 Ga at 3.17 Å. At a charge of +1, it has 4 Sb at 2.77 to 2.81 Å, 3 Al at 3.01 to 3.12 Å and 3 Ga at 3.08 to 3.20 Å.", "No run was made at a charge of 0, so a deeper state there isn't ruled out. No run was made at a negative charge, since the search stops where PBEsol shows no level of the defect's own for more electrons, so such a state isn't ruled out. That near the valence-band top, and at so high a charge, (+2/+1) may not lie in the gap at all, given the error of the correction for the cell's size. Not every starting structure settled in the search for a distortion that traps an electron at a charge of +3, so a lower state at a charge of +2 may have been missed."]}, "run_times": {"this_property": ["Our DFT code, r²SCAN single point, 2 runs (4 atoms): 5 s (108 k-points) and 8 s (392 k-points) on 4 vCPUs (AMD EPYC).", "Our DFT code, r²SCAN single point with band energies, 4 runs (4 atoms, 196 k-points): from 6 s (bands at 4 k-points) to 12 s (bands at 98 k-points) on 4 vCPUs, summing to 32 s.", "Our DFT code, HSE06 single point with band energies (4 atoms, 108 k-points, bands at 1 k-point): 20 s on 16 vCPUs (AMD EPYC).", "Our DFT code, r²SCAN DFPT Γ-point phonons, permittivity and Born charges with their ground state (4 atoms, 392 k-points, further k-points of its own for the field's response): 2.6 min on 4 vCPUs (Intel Xeon 6975P-C).", "pydefect, finite-size charge corrections, 14 runs: 2 to 3 s each on 4 vCPUs, summing to 30 s.", "Its runs, timed or not, include those on the perfect crystal, and the semilocal search for the defect's structures."]}}